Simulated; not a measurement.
{"formula": "Cs", "space_group": "Im-3m", "property": "the elastic constants, and the bulk, shear and Young's moduli", "method": {"name": "small strains, starting from the crystal as relaxed in RPBE", "program": "our DFT code", "run_in": "RPBE", "as_run": ["Our DFT code strained the relaxed crystal, in RPBE."], "by_quantity": ["elastic constant C₁₁, elastic constant C₁₂, elastic constant C₁₃, elastic constant C₃₃, elastic constant C₄₄, elastic constant C₆₆: RPBE; from a calculation that gave no moduli"], "in_general": "The cell is strained slightly along each independent direction, its atoms are relaxed, and the elastic constants are read from the stresses, in the ground state's own method and magnetic order. The moduli are Hill's means for a dense polycrystal at 0 K. They say how a perfect crystal gives at first, and nothing of when it yields or breaks. Our DFT code, VASP or ABINIT gives the forces and stresses, and our own scripts fit the constants to them. Outside our DFT code they also relax the atoms, and they correct VASP's stress for its cutoff."}, "notes": ["Our DFT code strained the relaxed crystal, in RPBE."], "caution": "Some of these results are doubtful; see the notes after them.", "structure": {"cell": {"a": 6.413}, "sites": [["Cs", "2a", 0, 0, 0]], "relaxed_in": "RPBE", "starting_structure": "a measured one from the Crystallography Open Database"}, "values": {"bulk_modulus_in_GPa": null, "shear_modulus_in_GPa": null, "Young's_modulus_in_GPa": null}, "notes_on_the_results": {"notes": ["Elastic constants in GPa (atoms relaxed under strains of about 2%): C₁₁ = 1.8, C₁₂ = 1.6, C₄₄ = 1.2.", "Hill's mean would give a bulk modulus of 1.6 GPa and a shear modulus of 0.5 GPa. Those may be far off, and don't count as results, since a strain in the proportions ε₁ = ε₂ = −0.5, ε₃ = 1 costs too little to tell whether the crystal is mechanically stable."]}, "run_times": {"this_calculation": ["Our DFT code, RPBE relaxation in a fixed cell for the elastic constants, 2 runs (1 atom, 15×15×15 k-mesh, 1 step): 20 to 21 s each on 4 vCPUs (Intel Xeon)."]}}